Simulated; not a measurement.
{"formula": "Ba4MnSb3O12", "space_group": "Im-3m", "property": "band gap", "method": {"name": "HSE06, without phonons or spin–orbit coupling", "program": "dft", "known_error": "In our tests HSE06 left no gap in two magnets that are measured to have one of about 1 eV or more."}, "notes": ["The calculation keeps the crystal's symmetry, so it could miss a gap that needs orbitals or charges to order, or atoms to pair.", "The remaining notes are on the crystal's structure and ground state.", "A non-collinear magnetic order, of which none was calculated, may be lower.", "r²SCAN+U can choose the wrong magnetic order, or give one to a crystal that really has none."], "caution": "Some of these results are doubtful; see the notes after them.", "values": {"band_gap_eV": 0.0, "sizes_of_the_largest_moments_within_atomic_spheres_μB": {"Mn": 4.22}}, "structure": {"cell": {"a": 8.305}, "sites": [["Ba", "8c", 0.25, 0.25, 0.25], ["Mn", "2a", 0, 0, 0], ["Sb", "6b", 0, 0.5, 0.5], ["O", "12d", 0.25, 0, 0.5], ["O", "12e", 0.2617, 0, 0]], "relaxed_in": "r²SCAN+U (U = 1.7 eV on Mn)", "starting_structure": "a calculated one from the Alexandria database"}, "ground_state": {"method": "r²SCAN+U", "program": "dft", "energy_above_hull_meV_per_atom": 25, "band_gap_eV": 0.0, "band_gap_with_spin_orbit_eV": 0.0, "magnetic_order": "antiferromagnetic"}, "notes_on_the_results": {"notes": ["HSE06's run for the gap ends with other moments than the ground state's: the net moment per formula unit goes from 0.00 to 0.35 μB.", "The remaining notes are on the crystal's structure and ground state.", "The crystal comes out as a metal with its U, which suits insulators: a U favours moments, and an order of charges or orbitals that would open a gap can be missed."]}, "run_times": {"this_property": ["HSE06 single point with band energies, 2 runs (40 atoms, 32 k-points, bands at 5 k-points, spin-polarised): 22 to 26 min each on 32 vCPUs (AMD EPYC).", "PBEsol+U single point, 2 runs (40 atoms, 4 k-points, spin-polarised): 13 to 18 s each on 4 vCPUs (AMD EPYC).", "PBEsol+U search for the lowest filling of the orbitals (40 atoms, 4 k-points, spin-polarised, light settings): 12 s on 4 vCPUs (AMD EPYC).", "Together these used 25 vCPU-hours."]}}